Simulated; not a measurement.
{"formula": "Li2IrIn", "space_group": "F-43m", "property": "phonon-limited electrical resistivity", "method": {"name": "Harmonic phonons and their coupling to the electrons by linear response in PBEsol, with spin–orbit coupling, and then the Boltzmann equation, whose result our own script scales to the converged plasma energy", "program": "dft", "known_error": "In our tests on 16 heavy metals it gave 0.6 to 1.3 times the measured resistivities, and typically 0.85 times."}, "notes": ["The mesh of phonons stands for a supercell 13 Å wide. The electrons' smearing of 0.4 eV, with which the phonons were calculated, can hide a weak charge-density wave. For the sums over the Fermi surface, the phonons and their coupling were interpolated onto a much denser mesh.", "The wire is a square one along an edge of the cubic cell, whose walls scatter every electron diffusely. Wires in other directions may differ: in our two tests on cubic metals, they gave up to 7% more in NiAl, and about twice as much in ReO₃.", "In our tests on 19 superconductors, which were without spin–orbit coupling, λ in PBEsol missed the value inferred from experiment by a factor of 1.4 on average.", "It's in PBEsol since we don't run r²SCAN's linear response with spin–orbit coupling."], "caution": "Some of these results are doubtful; see the notes after them.", "structure": {"cell": {"a": 6.262}, "sites": [["Li", "4a", 0, 0, 0], ["Li", "4c", 0.25, 0.25, 0.25], ["Ir", "4b", 0.5, 0.5, 0.5], ["In", "4d", 0.75, 0.75, 0.75]], "relaxed_in": "r²SCAN", "starting_structure": "a calculated one from the Materials Project"}, "values": {"resistivity_300K_microohm_cm": 9.3, "resistivity_rise_300K_percent_per_K": 0.37, "resistivity_77K_microohm_cm": 1.7, "resistivity_of_8nm_wire_along_best_of_three_axes_300K_microohm_cm": 26, "current_weighted_mean_free_path_300K_nm": 13, "drude_lifetime_300K_fs": 16, "electronic_thermal_conductivity_by_wiedemann_franz_300K_W_per_m_K": 79, "plasma_energy_eV": 5.7, "root_mean_square_fermi_speed_1e6_m_per_s": 0.75, "states_of_both_spins_at_fermi_level_per_eV_per_atom": 0.33, "electron_phonon_coupling_lambda": 0.27, "transport_electron_phonon_coupling": 0.27, "phonon_energy_below_which_half_of_the_transport_coupling_lies_meV": 8.3, "phonon_energy_below_which_half_of_the_resistivity_at_77K_lies_meV": 6.5}, "ground_state": {"method": "r²SCAN", "program": "dft", "energy_above_hull_meV_per_atom": 35, "magnetic_order": "none"}, "notes_on_the_results": {"notes": ["The values aren't for the structure given, but for the one to which it relaxes again in PBEsol without spin–orbit coupling, where its volume is 1.5% smaller.", "In μΩ cm, the resistivity is 1207 times the transport coupling, λ_tr, over the square of the plasma energy in eV, times 0.95 for how fully 300 K excites the phonons, and times 0.98 for the rest: the current favours the states that scatter least, and the bands change within kT of the Fermi level. The rise with temperature and the value at 77 K are by Ziman's formula, which at 77 K lay 10 to 80% above the full Boltzmann equation in our tests.", "The mean free path isn't scaled to the converged plasma energy, and its convergence with the mesh for the Fermi surface wasn't checked. With an eighth of the points on the mesh for the Fermi surface, the resistivity comes out within 1%, and the wire's differs by under 1%. The full mesh's density of states is within 3% of the converged one. The phonons' own mesh wasn't refined. The phonons were calculated directly at none of the wavevectors that would double the primitive cell, so an instability there could be missed."]}, "run_times": {"this_property": ["PBEsol single point (4 atoms, 5×5×5 k-mesh): 4 s on 4 vCPUs (Intel Xeon).", "PBEsol relaxation, 2 runs (4 atoms): 6 s (9×9×9 k-mesh, 5 steps) and 10 s (15×15×15 k-mesh, 4 steps) on 4 vCPUs (Intel Xeon).", "PBEsol+SOC DFPT electron–phonon coupling with its ground state, Boltzmann resistivity and Eliashberg equations (4 atoms, 9×9×9 k-mesh, 3×3×3 q-mesh, 22×22×22 fine k- and q-mesh): 14 min on 60 vCPUs (Intel Xeon).", "Together these used 14 vCPU-hours."]}}